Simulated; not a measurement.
{"formula": "Na3Ca2PuO6", "space_group": "C2/m", "property": "orbital make-up of the electronic states", "method": {"name": "r²SCAN+U (U = 1 eV on Pu), with Löwdin's projections of the states", "program": "dft", "known_error": "We haven't tested it with a U on an f shell, and without a U another choice of orbitals often changes a share by 10 to 60% of itself, and typically moves a centre by 0.1 eV, or by 0.3 for an early metal's d and 0.7 for a metal's p."}, "notes": ["The DFT code projects the states on free atoms' orbitals, made orthogonal by Löwdin's method, and our own script averages over energy, so counts and shares are approximate.", "A shell's centre is the mean energy of the middle 80% of its filled states, over all its element's atoms, and its marks are the means around their 10% and 90% points. Its count includes its share of the bonds, so a formally empty shell has one too.", "What a shell has below the lowest energy that is counted, as in the 2s bands of N, O and F, is left out, so its count can be short.", "Energies are from the valence-band top, and states are counted down to −12 eV. A shell may have gaps between its marks, so its centre is a mean and needn't be a level. Weight in a distant band can pull a mark far out, and the centre too.", "The U lowers the filled states of the shell that it acts on and raises the empty ones, so these figures depend on its size.", "In reality the 5f states of Pu are much changed by spin–orbit coupling and by correlation, which are left out, so their figures are only a rough guide.", "The shares of the highest filled and the lowest empty state are means over any states that are degenerate with them. Those within 0.3 eV can differ, since a flatter band nearby can outweigh that state.", "The rest of the states lies in shells that aren't named, such as most elements' outer s, or in no orbital, as between the atoms. Most metals' empty p shells aren't projected on, so their neighbours' counts and shares take in part of that weight.", "The empty d shell of Ca is projected on for the shares, and not for the counts.", "The d shells of Ca and Pu are wide enough to take in part of the neighbours' states, so their weight in the filled states can be too high.", "The remaining notes are on the crystal's structure and ground state.", "r²SCAN+U can choose the wrong magnetic order, or give one to a crystal that really has none."], "caution": "The crystal's structure or ground state is in some doubt; see the notes after the results.", "structure": {"cell": {"a": 5.887, "b": 10.195, "c": 5.816, "beta": 109.89}, "sites": [["Na", "2a", 0, 0, 0], ["Na", "4g", 0, 0.3319, 0], ["Ca", "4h", 0, 0.1669, 0.5], ["Pu", "2d", 0, 0.5, 0.5], ["O", "4i", 0.2649, 0, 0.7122], ["O", "8j", 0.2267, 0.3459, 0.7182]], "relaxed_in": "r²SCAN+U (U = 1 eV on Pu)", "starting_structure": "a calculated one from the Alexandria database"}, "values": {"filled_shells": {"Pu 6d": {"electrons_per_atom": 1.7, "centre_eV": -2.91, "lower_mark_eV": -3.3, "upper_mark_eV": -2.3}, "Pu 5f": {"electrons_per_atom": 4.6, "centre_eV": -1.48, "lower_mark_eV": -2.6, "upper_mark_eV": -0.1}, "O 2p": {"electrons_per_atom": 5.1, "centre_eV": -1.9, "lower_mark_eV": -3.0, "upper_mark_eV": -0.8}}, "shares_within_0.3_eV_of_the_valence_band_top_percent": {"Pu 5f": 48, "O 2p": 47, "Ca 3d": 2, "the rest": 3}, "shares_within_0.3_eV_of_the_conduction_band_bottom_percent": {"Pu 5f": 98, "O 2p": 1, "Ca 3d": 1, "the rest": 1}, "shares_of_the_highest_filled_state_percent": {"O 2p": 55, "Pu 5f": 42, "the rest": 3}, "shares_of_the_lowest_empty_state_percent": {"Pu 5f": 97, "Ca 3d": 1, "O 2p": 1, "the rest": 1}, "other_spins_edge_below_the_valence_band_top_eV": 0.75, "other_spins_edge_above_the_conduction_band_bottom_eV": 0.4, "top_and_bottom_have_opposite_spins": false}, "ground_state": {"method": "r²SCAN+U", "program": "dft", "energy_above_hull_meV_per_atom": 0, "magnetic_order": "ferromagnetic", "kind_of_order_is_decided_in_this_method": false}, "notes_on_the_results": {"notes": ["The remaining notes are on the crystal's structure and ground state.", "The ground state's moments on plutonium are the spins alone, without the orbital moments that spin–orbit coupling brings. The real moments on plutonium, and their order, may be quite different, or they may vanish.", "The magnetic order is undecided, since the lowest states are too close to rank with confidence.", "The electrons with a U may settle in several states, and this is the lowest that a search found in this cell."]}, "run_times": {"this_property": ["r²SCAN+U single point with density of states, 2 runs (12 atoms, 5×5×5 k-mesh, 1,440-point k-mesh for the density of states, spin-polarised): 40 to 83 s each on 16 vCPUs.", "Of these, the runs added for the analysis of the shells (methods run: r²SCAN+U) used 22 vCPU-minutes.", "Of these, the runs added for the analysis of the band edges (methods run: r²SCAN+U) used 11 vCPU-minutes.", "A calculation may also rest on runs that weren't added for it."]}}